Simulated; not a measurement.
{"material": "amorphous Al₀.₈B₀.₂O₁.₅ on 4H-SiC", "family": "amorphous insulators on GaN and silicon carbide", "design": {"channel": "4H-SiC", "host": "Al", "guest": "B", "share": 0.2, "nitrogen": 0}, "what": "one periodic stack of amorphous Al₀.₈B₀.₂O₁.₅ and 4H-SiC(0001), with two interfaces", "formula": "Al37B9C120H24O81Si120", "method": "Quenched from the melt with the learned potential PET-MAD, and partly relaxed in r²SCAN with the channel's inner planes held. The barriers use this stack's line-up, HSE06 edges for the channel, and dielectric-dependent PBE0 edges for the vibrating glass. The channel is two mirrored halves, whose backs are capped with hydrogen and face each other across a gap.", "check_against_measurements": {"summary": "Barriers for holes were compared with 18 photoemission values from three groups, mostly of simple oxides on GaN. A change of insulator within one group's values was 0.63 eV off, against 1.03 eV for predicting no change, but among the metal oxides alone it was hardly better than predicting no change. Barriers for electrons failed the same check (1.6 eV off, no better than no change), and oxynitrides, the interface's own dipole and the other properties are unchecked.", "properties": {"barrier for holes": {"bar": "missed, with an error in a change of 0.63 eV, where 0.5 was allowed and predicting no change gives 1.03", "least_change_taken_as_resolved": "0.65 eV"}}, "failed": {"barrier for electrons": "an error in a change of 1.63 eV, against a bar of 0.50 and 1.60 for predicting no change"}}, "known_limit": "Against 12 measured cases on GaN and SiC, ten of this method's conduction edges were within about 0.8 eV, as often high as low. MgO's was about 3 eV too low, and that of an oxide of Al and Ti 1.5 eV too high. So a change in the barrier for electrons between insulators was no better than predicting none.", "caveats": ["By our own rule, a cell is partly crystallised if its cations' strongest Bragg peak is over half a perfect crystal's. Glassy ones have 0.15 to 0.4 of it, and some lie between.", "The hybrid's gaps of these glasses can miss those of real films by about 2 eV either way. Silica's is 9.9 eV against a measured 8.9 (Afanas'ev and Stesmans, 2000), and MgO's barriers on GaN are 2.3 eV for holes and 0.1 for electrons, against a measured 1.2 and 2.8 (Supardan and colleagues, 2019)."], "against_photoemission": "This very pair wasn't compared. In the check's Al₂O₃ on 4H-SiC, the insulator's conduction edge over the channel's valence edge is 0.82 eV below one group's measured value, and the barrier for holes is 0.71 eV above one group's measured value. This design may miss by another amount.", "quench_ps": 14.4, "partly_crystallised": false, "strongest_bragg_peak_of_the_cations": 0.277, "barriers_ev": {"electrons": 1.13, "holes": 3.414}, "r2scan_gap_at_one_k_point_ev": 2.639, "largest_force_left_ev_angstrom": 0.089, "structure_from_learned_potential": {"lattice_angstrom": [[9.228, 5.328, 0.0], [-9.228, 5.328, 0.0], [0.0, 0.0, 44.27]], "sites_fractional": [["Si", 0.0044, 0.5034, 0.6199], ["Si", 0.1708, 0.8383, 0.6171], ["Si", 0.0043, 0.0025, 0.6185], ["Si", 0.1684, 0.3395, 0.6189], ["Si", 0.3356, 0.6709, 0.6182], ["Si", 0.3354, 0.1673, 0.6186], ["Si", 0.4975, 0.5018, 0.6191], ["Si", 0.6672, 0.8345, 0.6207], ["Si", 0.5031, 0.002, 0.6199], ["Si", 0.6652, 0.3348, 0.621], ["Si", 0.8428, 0.6684, 0.6217], ["Si", 0.8362, 0.1703, 0.6203], ["C", 0.1688, 0.6696, 0.6045], ["C", 0.3378, 0.0033, 0.6043], ["C", 0.1707, 0.1717, 0.605], ["C", 0.3345, 0.505, 0.6039], ["C", 0.5031, 0.8356, 0.605], ["C", 0.5002, 0.3352, 0.6052], ["C", 0.6718, 0.6688, 0.6074], ["C", 0.8341, 0.0009, 0.6062], ["C", 0.6681, 0.1692, 0.606], ["C", 0.835, 0.4996, 0.6064], ["C", 0.0021, 0.8346, 0.6041], ["C", 0.0006, 0.3363, 0.6049], ["Si", 0.1667, 0.6667, 0.562], ["Si", 0.3343, 0.0008, 0.5619], ["Si", 0.1676, 0.1678, 0.5623], ["Si", 0.3334, 0.5008, 0.5619], ["Si", 0.5007, 0.8337, 0.5623], ["Si", 0.4999, 0.3335, 0.5624], ["Si", 0.6681, 0.6674, 0.5633], ["Si", 0.833, 0.9999, 0.5629], ["Si", 0.6669, 0.1674, 0.5629], ["Si", 0.8335, 0.4996, 0.5631], ["Si", 0.9997, 0.833, 0.5621], ["Si", 0.9996, 0.3339, 0.5624], ["C", 0.1667, 0.5, 0.548], ["C", 0.3333, 0.8333, 0.548], ["C", 0.1667, 1.0, 0.548], ["C", 0.3333, 0.3333, 0.548], ["C", 0.5, 0.6667, 0.548], ["C", 0.5, 0.1667, 0.548], ["C", 0.6667, 0.5, 0.548], ["C", 0.8333, 0.8333, 0.548], ["C", 0.6667, 1.0, 0.548], ["C", 0.8333, 0.3333, 0.548], ["C", 0.0, 0.6667, 0.548], ["C", 0.0, 0.1667, 0.548], ["Si", 0.1667, 0.5, 0.5053], ["Si", 0.3333, 0.8333, 0.5053], ["Si", 0.1667, 1.0, 0.5053], ["Si", 0.3333, 0.3333, 0.5053], ["Si", 0.5, 0.6667, 0.5053], ["Si", 0.5, 0.1667, 0.5053], ["Si", 0.6667, 0.5, 0.5053], ["Si", 0.8333, 0.8333, 0.5053], ["Si", 0.6667, 1.0, 0.5053], ["Si", 0.8333, 0.3333, 0.5053], ["Si", 0.0, 0.6667, 0.5053], ["Si", 0.0, 0.1667, 0.5053], ["C", 0.1667, 0.6667, 0.491], ["C", 0.3333, 0.0, 0.491], ["C", 0.1667, 0.1667, 0.491], ["C", 0.3333, 0.5, 0.491], ["C", 0.5, 0.8333, 0.491], ["C", 0.5, 0.3333, 0.491], ["C", 0.6667, 0.6667, 0.491], ["C", 0.8333, 0.0, 0.491], ["C", 0.6667, 0.1667, 0.491], ["C", 0.8333, 0.5, 0.491], ["C", 0.0, 0.8333, 0.491], ["C", 0.0, 0.3333, 0.491], ["Si", 0.1667, 0.6667, 0.4484], ["Si", 0.3333, 0.0, 0.4484], ["Si", 0.1667, 0.1667, 0.4484], ["Si", 0.3333, 0.5, 0.4484], ["Si", 0.5, 0.8333, 0.4484], ["Si", 0.5, 0.3333, 0.4484], ["Si", 0.6667, 0.6667, 0.4484], ["Si", 0.8333, 0.0, 0.4484], ["Si", 0.6667, 0.1667, 0.4484], ["Si", 0.8333, 0.5, 0.4484], ["Si", 0.0, 0.8333, 0.4484], ["Si", 0.0, 0.3333, 0.4484], ["C", 1.0, 0.5, 0.4343], ["C", 0.1667, 0.8333, 0.4343], ["C", 0.0, 0.0, 0.4343], ["C", 0.1667, 0.3333, 0.4343], ["C", 0.3333, 0.6667, 0.4343], ["C", 0.3333, 0.1667, 0.4343], ["C", 0.5, 0.5, 0.4343], ["C", 0.6667, 0.8333, 0.4343], ["C", 0.5, 1.0, 0.4343], ["C", 0.6667, 0.3333, 0.4343], ["C", 0.8333, 0.6667, 0.4343], ["C", 0.8333, 0.1667, 0.4343], ["Si", 1.0, 0.5, 0.3915], ["Si", 0.1667, 0.8333, 0.3915], ["Si", 0.0, 0.0, 0.3915], ["Si", 0.1667, 0.3333, 0.3915], ["Si", 0.3333, 0.6667, 0.3915], ["Si", 0.3333, 0.1667, 0.3915], ["Si", 0.5, 0.5, 0.3915], ["Si", 0.6667, 0.8333, 0.3915], ["Si", 0.5, 1.0, 0.3915], ["Si", 0.6667, 0.3333, 0.3915], ["Si", 0.8333, 0.6667, 0.3915], ["Si", 0.8333, 0.1667, 0.3915], ["C", 0.1667, 0.6667, 0.3773], ["C", 0.3333, 0.0, 0.3773], ["C", 0.1667, 0.1667, 0.3773], ["C", 0.3333, 0.5, 0.3773], ["C", 0.5, 0.8333, 0.3773], ["C", 0.5, 0.3333, 0.3773], ["C", 0.6667, 0.6667, 0.3773], ["C", 0.8333, 0.0, 0.3773], ["C", 0.6667, 0.1667, 0.3773], ["C", 0.8333, 0.5, 0.3773], ["C", 0.0, 0.8333, 0.3773], ["C", 0.0, 0.3333, 0.3773], ["H", 0.1667, 0.6667, 0.3531], ["H", 0.3333, 0.0, 0.3531], ["H", 0.1667, 0.1667, 0.3531], ["H", 0.3333, 0.5, 0.3531], ["H", 0.5, 0.8333, 0.3531], ["H", 0.5, 0.3333, 0.3531], ["H", 0.6667, 0.6667, 0.3531], ["H", 0.8333, 0.0, 0.3531], ["H", 0.6667, 0.1667, 0.3531], ["H", 0.8333, 0.5, 0.3531], ["H", 0.0, 0.8333, 0.3531], ["H", 0.0, 0.3333, 0.3531], ["Si", 0.0064, 0.5058, 0.9993], ["Si", 0.1658, 0.8379, 0.0007], ["Si", 0.9989, 0.0005, 0.9992], ["Si", 0.1618, 0.3294, 0.9966], ["Si", 0.3366, 0.6748, 0.0002], ["Si", 0.3311, 0.1675, 0.0019], ["Si", 0.4981, 0.5016, 0.0026], ["Si", 0.6683, 0.8365, 0.9988], ["Si", 0.5001, 0.0051, 0.0001], ["Si", 0.6604, 0.3402, 0.001], ["Si", 0.8357, 0.6724, 0.9996], ["Si", 0.8318, 0.179, 0.998], ["C", 0.1684, 0.6717, 0.0141], ["C", 0.3325, 0.0009, 0.0151], ["C", 0.1629, 0.1676, 0.0139], ["C", 0.329, 0.501, 0.0127], ["C", 0.5037, 0.838, 0.0139], ["C", 0.4961, 0.3353, 0.0163], ["C", 0.6679, 0.6702, 0.014], ["C", 0.833, 0.0067, 0.0118], ["C", 0.6653, 0.1738, 0.0138], ["C", 0.8357, 0.5038, 0.0128], ["C", 0.999, 0.8363, 0.0149], ["C", 0.002, 0.338, 0.0131], ["Si", 0.1669, 0.6674, 0.0569], ["Si", 0.333, 0.9998, 0.0572], ["Si", 0.1654, 0.167, 0.0566], ["Si", 0.3315, 0.4994, 0.0563], ["Si", 0.5009, 0.8341, 0.0567], ["Si", 0.4993, 0.3332, 0.0579], ["Si", 0.6674, 0.6678, 0.0569], ["Si", 0.8333, 0.0015, 0.0559], ["Si", 0.6666, 0.168, 0.0566], ["Si", 0.8342, 0.5006, 0.0565], ["Si", 0.9999, 0.8341, 0.0571], ["Si", 0.0006, 0.334, 0.0562], ["C", 0.1667, 0.5, 0.071], ["C", 0.3333, 0.8333, 0.071], ["C", 0.1667, 1.0, 0.071], ["C", 0.3333, 0.3333, 0.071], ["C", 0.5, 0.6667, 0.071], ["C", 0.5, 0.1667, 0.071], ["C", 0.6667, 0.5, 0.071], ["C", 0.8333, 0.8333, 0.071], ["C", 0.6667, 1.0, 0.071], ["C", 0.8333, 0.3333, 0.071], ["C", 0.0, 0.6667, 0.071], ["C", 0.0, 0.1667, 0.071], ["Si", 0.1667, 0.5, 0.1137], ["Si", 0.3333, 0.8333, 0.1137], ["Si", 0.1667, 1.0, 0.1137], ["Si", 0.3333, 0.3333, 0.1137], ["Si", 0.5, 0.6667, 0.1137], ["Si", 0.5, 0.1667, 0.1137], ["Si", 0.6667, 0.5, 0.1137], ["Si", 0.8333, 0.8333, 0.1137], ["Si", 0.6667, 1.0, 0.1137], ["Si", 0.8333, 0.3333, 0.1137], ["Si", 0.0, 0.6667, 0.1137], ["Si", 0.0, 0.1667, 0.1137], ["C", 0.1667, 0.6667, 0.128], ["C", 0.3333, 0.0, 0.128], ["C", 0.1667, 0.1667, 0.128], ["C", 0.3333, 0.5, 0.128], ["C", 0.5, 0.8333, 0.128], ["C", 0.5, 0.3333, 0.128], ["C", 0.6667, 0.6667, 0.128], ["C", 0.8333, 0.0, 0.128], ["C", 0.6667, 0.1667, 0.128], ["C", 0.8333, 0.5, 0.128], ["C", 0.0, 0.8333, 0.128], ["C", 0.0, 0.3333, 0.128], ["Si", 0.1667, 0.6667, 0.1706], ["Si", 0.3333, 0.0, 0.1706], ["Si", 0.1667, 0.1667, 0.1706], ["Si", 0.3333, 0.5, 0.1706], ["Si", 0.5, 0.8333, 0.1706], ["Si", 0.5, 0.3333, 0.1706], ["Si", 0.6667, 0.6667, 0.1706], ["Si", 0.8333, 0.0, 0.1706], ["Si", 0.6667, 0.1667, 0.1706], ["Si", 0.8333, 0.5, 0.1706], ["Si", 0.0, 0.8333, 0.1706], ["Si", 0.0, 0.3333, 0.1706], ["C", 1.0, 0.5, 0.1847], ["C", 0.1667, 0.8333, 0.1847], ["C", 0.0, 0.0, 0.1847], ["C", 0.1667, 0.3333, 0.1847], ["C", 0.3333, 0.6667, 0.1847], ["C", 0.3333, 0.1667, 0.1847], ["C", 0.5, 0.5, 0.1847], ["C", 0.6667, 0.8333, 0.1847], ["C", 0.5, 1.0, 0.1847], ["C", 0.6667, 0.3333, 0.1847], ["C", 0.8333, 0.6667, 0.1847], ["C", 0.8333, 0.1667, 0.1847], ["Si", 1.0, 0.5, 0.2275], ["Si", 0.1667, 0.8333, 0.2275], ["Si", 0.0, 0.0, 0.2275], ["Si", 0.1667, 0.3333, 0.2275], ["Si", 0.3333, 0.6667, 0.2275], ["Si", 0.3333, 0.1667, 0.2275], ["Si", 0.5, 0.5, 0.2275], ["Si", 0.6667, 0.8333, 0.2275], ["Si", 0.5, 1.0, 0.2275], ["Si", 0.6667, 0.3333, 0.2275], ["Si", 0.8333, 0.6667, 0.2275], ["Si", 0.8333, 0.1667, 0.2275], ["C", 0.1667, 0.6667, 0.2417], ["C", 0.3333, 0.0, 0.2417], ["C", 0.1667, 0.1667, 0.2417], ["C", 0.3333, 0.5, 0.2417], ["C", 0.5, 0.8333, 0.2417], ["C", 0.5, 0.3333, 0.2417], ["C", 0.6667, 0.6667, 0.2417], ["C", 0.8333, 0.0, 0.2417], ["C", 0.6667, 0.1667, 0.2417], ["C", 0.8333, 0.5, 0.2417], ["C", 0.0, 0.8333, 0.2417], ["C", 0.0, 0.3333, 0.2417], ["H", 0.1667, 0.6667, 0.2659], ["H", 0.3333, 0.0, 0.2659], ["H", 0.1667, 0.1667, 0.2659], ["H", 0.3333, 0.5, 0.2659], ["H", 0.5, 0.8333, 0.2659], ["H", 0.5, 0.3333, 0.2659], ["H", 0.6667, 0.6667, 0.2659], ["H", 0.8333, 0.0, 0.2659], ["H", 0.6667, 0.1667, 0.2659], ["H", 0.8333, 0.5, 0.2659], ["H", 0.0, 0.8333, 0.2659], ["H", 0.0, 0.3333, 0.2659], ["Al", 0.8899, 0.1642, 0.6925], ["O", 0.5277, 0.1783, 0.7137], ["Al", 0.1311, 0.6263, 0.8367], ["O", 0.5309, 0.5676, 0.8703], ["O", 0.8699, 0.4162, 0.7566], ["O", 0.4285, 0.3565, 0.6997], ["Al", 0.4927, 0.2508, 0.6811], ["Al", 0.9743, 0.1155, 0.8163], ["O", 0.7884, 0.7615, 0.734], ["O", 0.5019, 0.0084, 0.9642], ["O", 0.8317, 0.211, 0.9621], ["O", 0.3341, 0.1455, 0.657], ["O", 0.6827, 0.4328, 0.8623], ["O", 0.0022, 0.9862, 0.9617], ["O", 0.2697, 0.8197, 0.8285], ["Al", 0.0941, 0.7798, 0.8878], ["O", 0.9936, 0.2375, 0.8466], ["O", 0.6829, 0.7323, 0.91], ["Al", 0.0373, 0.699, 0.6769], ["O", 0.1142, 0.6128, 0.7965], ["O", 0.8807, 0.029, 0.9128], ["Al", 0.4235, 0.0436, 0.741], ["O", 0.9561, 0.9735, 0.7585], ["O", 0.3356, 0.6795, 0.6566], ["O", 0.3523, 0.0336, 0.9155], ["O", 0.3975, 0.2835, 0.8729], ["O", 0.8063, 0.2224, 0.7201], ["Al", 0.1877, 0.5106, 0.6774], ["B", 0.6619, 0.7007, 0.878], ["Al", 0.5204, 0.0503, 0.9265], ["O", 0.7884, 0.7121, 0.8589], ["Al", 0.4928, 0.7347, 0.7518], ["O", 0.7996, 0.108, 0.8059], ["O", 0.6425, 0.3289, 0.6575], ["B", 0.5597, 0.4198, 0.951], ["Al", 0.6447, 0.5766, 0.7354], ["O", 0.848, 0.4907, 0.919], ["O", 0.0246, 0.0069, 0.6544], ["Al", 0.0036, 0.9654, 0.7202], ["O", 0.5025, 0.4919, 0.9654], ["O", 0.3055, 0.0573, 0.8186], ["O", 0.3357, 0.5069, 0.699], ["Al", 0.0942, 0.3679, 0.8745], ["Al", 0.6779, 0.3872, 0.9009], ["O", 0.476, 0.8311, 0.7867], ["O", 0.4982, 0.9875, 0.6568], ["O", 0.1862, 0.5356, 0.8589], ["O", 0.1412, 0.1917, 0.7983], ["O", 0.643, 0.8304, 0.6587], ["O", 0.8741, 0.6707, 0.6579], ["O", 0.0275, 0.5259, 0.9611], ["O", 0.2701, 0.3262, 0.7543], ["O", 0.2122, 0.3381, 0.8969], ["Al", 0.8519, 0.3282, 0.9321], ["O", 0.1673, 0.3607, 0.6548], ["O", 0.3253, 0.1603, 0.9657], ["O", 0.1667, 0.1192, 0.7071], ["O", 0.6752, 0.8266, 0.9612], ["Al", 0.6863, 0.2774, 0.7396], ["O", 0.9857, 0.8045, 0.9146], ["O", 0.6375, 0.3634, 0.9644], ["Al", 0.6481, 0.9971, 0.7829], ["O", 0.0335, 0.53, 0.6574], ["Al", 0.0687, 0.2056, 0.9241], ["Al", 0.8252, 0.2309, 0.8369], ["B", 0.1532, 0.2758, 0.7745], ["O", 0.7165, 0.1262, 0.8656], ["O", 0.622, 0.412, 0.749], ["Al", 0.7017, 0.8055, 0.6962], ["O", 0.1588, 0.0994, 0.9149], ["B", 0.2597, 0.7438, 0.7224], ["O", 0.3464, 0.6925, 0.9632], ["O", 0.4839, 0.4039, 0.8098], ["O", 0.0672, 0.3216, 0.7081], ["O", 0.1537, 0.8402, 0.9634], ["O", 0.5466, 0.8136, 0.7124], ["O", 0.5685, 0.9198, 0.9123], ["O", 0.6641, 0.2258, 0.916], ["O", 0.0531, 0.8492, 0.7017], ["O", 0.295, 0.6916, 0.7482], ["O", 0.875, 0.4088, 0.8261], ["Al", 0.4528, 0.3745, 0.7716], ["O", 0.8595, 0.986, 0.7021], ["Al", 0.9187, 0.5102, 0.7909], ["B", 0.8125, 0.8466, 0.848], ["O", 0.2889, 0.9312, 0.7722], ["Al", 0.5407, 0.7567, 0.9315], ["Al", 0.2886, 0.1143, 0.8886], ["O", 0.8433, 0.6118, 0.8031], ["Al", 0.481, 0.8376, 0.676], ["O", 0.174, 0.8485, 0.6545], ["Al", 0.5155, 0.4129, 0.8468], ["Al", 0.163, 0.0015, 0.6746], ["Al", 0.2855, 0.771, 0.7858], ["Al", 0.2215, 0.5956, 0.9339], ["O", 0.5958, 0.1063, 0.7624], ["O", 0.3872, 0.1716, 0.7687], ["O", 0.6075, 0.6073, 0.698], ["O", 0.5108, 0.5791, 0.758], ["Al", 0.2451, 0.3143, 0.7126], ["O", 0.9882, 0.3258, 0.9094], ["O", 0.1512, 0.6453, 0.7035], ["B", 0.2618, 0.9388, 0.8367], ["O", 0.0098, 0.6617, 0.8576], ["O", 0.382, 0.596, 0.9173], ["B", 0.4631, 0.4983, 0.6863], ["B", 0.3224, 0.0583, 0.7879], ["Al", 0.97, 0.3414, 0.7397], ["Al", 0.7292, 0.0026, 0.8887], ["O", 0.9181, 0.943, 0.8314], ["O", 0.1458, 0.3143, 0.9595], ["Al", 0.981, 0.6582, 0.9396], ["O", 0.8486, 0.6834, 0.9624], ["O", 0.2107, 0.9466, 0.8655], ["Al", 0.8325, 0.5725, 0.8413], ["O", 0.6979, 0.8803, 0.764], ["O", 0.5411, 0.414, 0.9199], ["O", 0.8405, 0.1743, 0.6566], ["O", 0.144, 0.6855, 0.9143], ["O", 0.6964, 0.8506, 0.8629], ["Al", 0.2032, 0.0114, 0.9441], ["B", 0.8158, 0.8735, 0.7548], ["Al", 0.4013, 0.4517, 0.8992], ["O", 0.3396, 0.8878, 0.7156], ["O", 0.4743, 0.4946, 0.6547], ["O", 0.0497, 0.3135, 0.7705], ["Al", 0.8602, 0.8629, 0.933]]}, "structure_after_r2scan": {"lattice_angstrom": [[9.228, 5.328, 0.0], [-9.228, 5.328, 0.0], [0.0, 0.0, 44.27]], "sites_fractional": [["Si", 0.0023, 0.5, 0.6193], ["Si", 0.1691, 0.8348, 0.6167], ["Si", 0.0028, 0.9995, 0.6185], ["Si", 0.1662, 0.3361, 0.6188], ["Si", 0.3349, 0.6683, 0.6179], ["Si", 0.3334, 0.1636, 0.6183], ["Si", 0.4953, 0.4975, 0.6191], ["Si", 0.6654, 0.8313, 0.6204], ["Si", 0.5017, 0.9987, 0.6198], ["Si", 0.6633, 0.3311, 0.6209], ["Si", 0.8405, 0.6653, 0.6214], ["Si", 0.8347, 0.1664, 0.6202], ["C", 0.1679, 0.6669, 0.6044], ["C", 0.3365, 0.0001, 0.6043], ["C", 0.1689, 0.1689, 0.6051], ["C", 0.3332, 0.502, 0.604], ["C", 0.5019, 0.8332, 0.605], ["C", 0.4987, 0.3321, 0.6052], ["C", 0.6693, 0.6653, 0.6075], ["C", 0.8329, 0.9978, 0.6062], ["C", 0.6671, 0.1663, 0.6061], ["C", 0.8328, 0.4966, 0.6063], ["C", 0.0006, 0.8321, 0.604], ["C", 0.9986, 0.3329, 0.6048], ["Si", 0.1666, 0.6663, 0.5619], ["Si", 0.3342, 0.0003, 0.5619], ["Si", 0.1674, 0.1675, 0.5623], ["Si", 0.3331, 0.5004, 0.5619], ["Si", 0.5005, 0.8333, 0.5622], ["Si", 0.4995, 0.3328, 0.5624], ["Si", 0.6677, 0.6667, 0.5633], ["Si", 0.8328, 0.9992, 0.5628], ["Si", 0.6668, 0.1668, 0.563], ["Si", 0.833, 0.4989, 0.563], ["Si", 0.9994, 0.8326, 0.562], ["Si", 0.9992, 0.3333, 0.5624], ["C", 0.1667, 0.5, 0.548], ["C", 0.3333, 0.8333, 0.548], ["C", 0.1667, 1.0, 0.548], ["C", 0.3333, 0.3333, 0.548], ["C", 0.5, 0.6667, 0.548], ["C", 0.5, 0.1667, 0.548], ["C", 0.6667, 0.5, 0.548], ["C", 0.8333, 0.8333, 0.548], ["C", 0.6667, 1.0, 0.548], ["C", 0.8333, 0.3333, 0.548], ["C", 0.0, 0.6667, 0.548], ["C", 0.0, 0.1667, 0.548], ["Si", 0.1667, 0.5, 0.5053], ["Si", 0.3333, 0.8333, 0.5053], ["Si", 0.1667, 1.0, 0.5053], ["Si", 0.3333, 0.3333, 0.5053], ["Si", 0.5, 0.6667, 0.5053], ["Si", 0.5, 0.1667, 0.5053], ["Si", 0.6667, 0.5, 0.5053], ["Si", 0.8333, 0.8333, 0.5053], ["Si", 0.6667, 1.0, 0.5053], ["Si", 0.8333, 0.3333, 0.5053], ["Si", 0.0, 0.6667, 0.5053], ["Si", 0.0, 0.1667, 0.5053], ["C", 0.1667, 0.6667, 0.491], ["C", 0.3333, 0.0, 0.491], ["C", 0.1667, 0.1667, 0.491], ["C", 0.3333, 0.5, 0.491], ["C", 0.5, 0.8333, 0.491], ["C", 0.5, 0.3333, 0.491], ["C", 0.6667, 0.6667, 0.491], ["C", 0.8333, 0.0, 0.491], ["C", 0.6667, 0.1667, 0.491], ["C", 0.8333, 0.5, 0.491], ["C", 0.0, 0.8333, 0.491], ["C", 0.0, 0.3333, 0.491], ["Si", 0.1667, 0.6667, 0.4484], ["Si", 0.3333, 0.0, 0.4484], ["Si", 0.1667, 0.1667, 0.4484], ["Si", 0.3333, 0.5, 0.4484], ["Si", 0.5, 0.8333, 0.4484], ["Si", 0.5, 0.3333, 0.4484], ["Si", 0.6667, 0.6667, 0.4484], ["Si", 0.8333, 0.0, 0.4484], ["Si", 0.6667, 0.1667, 0.4484], ["Si", 0.8333, 0.5, 0.4484], ["Si", 0.0, 0.8333, 0.4484], ["Si", 0.0, 0.3333, 0.4484], ["C", 1.0, 0.5, 0.4343], ["C", 0.1667, 0.8333, 0.4343], ["C", 0.0, 0.0, 0.4343], ["C", 0.1667, 0.3333, 0.4343], ["C", 0.3333, 0.6667, 0.4343], ["C", 0.3333, 0.1667, 0.4343], ["C", 0.5, 0.5, 0.4343], ["C", 0.6667, 0.8333, 0.4343], ["C", 0.5, 1.0, 0.4343], ["C", 0.6667, 0.3333, 0.4343], ["C", 0.8333, 0.6667, 0.4343], ["C", 0.8333, 0.1667, 0.4343], ["Si", 1.0, 0.5, 0.3915], ["Si", 0.1667, 0.8333, 0.3915], ["Si", 0.0, 0.0, 0.3915], ["Si", 0.1667, 0.3333, 0.3915], ["Si", 0.3333, 0.6667, 0.3915], ["Si", 0.3333, 0.1667, 0.3915], ["Si", 0.5, 0.5, 0.3915], ["Si", 0.6667, 0.8333, 0.3915], ["Si", 0.5, 1.0, 0.3915], ["Si", 0.6667, 0.3333, 0.3915], ["Si", 0.8333, 0.6667, 0.3915], ["Si", 0.8333, 0.1667, 0.3915], ["C", 0.1667, 0.6667, 0.3773], ["C", 0.3333, 0.0, 0.3773], ["C", 0.1667, 0.1667, 0.3773], ["C", 0.3333, 0.5, 0.3773], ["C", 0.5, 0.8333, 0.3773], ["C", 0.5, 0.3333, 0.3773], ["C", 0.6667, 0.6667, 0.3773], ["C", 0.8333, 0.0, 0.3773], ["C", 0.6667, 0.1667, 0.3773], ["C", 0.8333, 0.5, 0.3773], ["C", 0.0, 0.8333, 0.3773], ["C", 0.0, 0.3333, 0.3773], ["H", 0.1667, 0.6667, 0.3531], ["H", 0.3333, 0.0, 0.3531], ["H", 0.1667, 0.1667, 0.3531], ["H", 0.3333, 0.5, 0.3531], ["H", 0.5, 0.8333, 0.3531], ["H", 0.5, 0.3333, 0.3531], ["H", 0.6667, 0.6667, 0.3531], ["H", 0.8333, 0.0, 0.3531], ["H", 0.6667, 0.1667, 0.3531], ["H", 0.8333, 0.5, 0.3531], ["H", 0.0, 0.8333, 0.3531], ["H", 0.0, 0.3333, 0.3531], ["Si", 0.0072, 0.5026, 0.9995], ["Si", 0.1654, 0.8343, 0.0007], ["Si", 0.9979, 0.9969, 0.9991], ["Si", 0.1601, 0.3246, 0.9964], ["Si", 0.3376, 0.6722, 0.0002], ["Si", 0.3304, 0.1642, 0.0015], ["Si", 0.4978, 0.4983, 0.0023], ["Si", 0.6676, 0.8324, 0.999], ["Si", 0.4996, 0.0016, 0.0002], ["Si", 0.6598, 0.3362, 0.001], ["Si", 0.8349, 0.6685, 0.9996], ["Si", 0.8307, 0.1745, 0.9981], ["C", 0.1692, 0.6691, 0.014], ["C", 0.3323, 0.9984, 0.015], ["C", 0.1627, 0.1643, 0.0137], ["C", 0.3287, 0.498, 0.0123], ["C", 0.5036, 0.8354, 0.014], ["C", 0.4953, 0.3323, 0.0161], ["C", 0.6674, 0.6666, 0.0141], ["C", 0.8324, 0.0034, 0.0117], ["C", 0.6646, 0.1705, 0.0138], ["C", 0.8356, 0.5005, 0.0125], ["C", 0.9982, 0.8329, 0.0148], ["C", 0.0012, 0.3344, 0.0131], ["Si", 0.1672, 0.6672, 0.0569], ["Si", 0.3329, 0.9994, 0.0571], ["Si", 0.1653, 0.1663, 0.0565], ["Si", 0.3314, 0.4987, 0.0562], ["Si", 0.5009, 0.8336, 0.0567], ["Si", 0.4989, 0.3325, 0.0578], ["Si", 0.6673, 0.6671, 0.0569], ["Si", 0.8332, 0.0009, 0.0558], ["Si", 0.6663, 0.1675, 0.0566], ["Si", 0.8342, 0.5, 0.0564], ["Si", 0.9997, 0.8335, 0.057], ["Si", 0.0005, 0.3334, 0.0562], ["C", 0.1667, 0.5, 0.071], ["C", 0.3333, 0.8333, 0.071], ["C", 0.1667, 1.0, 0.071], ["C", 0.3333, 0.3333, 0.071], ["C", 0.5, 0.6667, 0.071], ["C", 0.5, 0.1667, 0.071], ["C", 0.6667, 0.5, 0.071], ["C", 0.8333, 0.8333, 0.071], ["C", 0.6667, 1.0, 0.071], ["C", 0.8333, 0.3333, 0.071], ["C", 0.0, 0.6667, 0.071], ["C", 0.0, 0.1667, 0.071], ["Si", 0.1667, 0.5, 0.1137], ["Si", 0.3333, 0.8333, 0.1137], ["Si", 0.1667, 1.0, 0.1137], ["Si", 0.3333, 0.3333, 0.1137], ["Si", 0.5, 0.6667, 0.1137], ["Si", 0.5, 0.1667, 0.1137], ["Si", 0.6667, 0.5, 0.1137], ["Si", 0.8333, 0.8333, 0.1137], ["Si", 0.6667, 1.0, 0.1137], ["Si", 0.8333, 0.3333, 0.1137], ["Si", 0.0, 0.6667, 0.1137], ["Si", 0.0, 0.1667, 0.1137], ["C", 0.1667, 0.6667, 0.128], ["C", 0.3333, 0.0, 0.128], ["C", 0.1667, 0.1667, 0.128], ["C", 0.3333, 0.5, 0.128], ["C", 0.5, 0.8333, 0.128], ["C", 0.5, 0.3333, 0.128], ["C", 0.6667, 0.6667, 0.128], ["C", 0.8333, 0.0, 0.128], ["C", 0.6667, 0.1667, 0.128], ["C", 0.8333, 0.5, 0.128], ["C", 0.0, 0.8333, 0.128], ["C", 0.0, 0.3333, 0.128], ["Si", 0.1667, 0.6667, 0.1706], ["Si", 0.3333, 0.0, 0.1706], ["Si", 0.1667, 0.1667, 0.1706], ["Si", 0.3333, 0.5, 0.1706], ["Si", 0.5, 0.8333, 0.1706], ["Si", 0.5, 0.3333, 0.1706], ["Si", 0.6667, 0.6667, 0.1706], ["Si", 0.8333, 0.0, 0.1706], ["Si", 0.6667, 0.1667, 0.1706], ["Si", 0.8333, 0.5, 0.1706], ["Si", 0.0, 0.8333, 0.1706], ["Si", 0.0, 0.3333, 0.1706], ["C", 1.0, 0.5, 0.1847], ["C", 0.1667, 0.8333, 0.1847], ["C", 0.0, 0.0, 0.1847], ["C", 0.1667, 0.3333, 0.1847], ["C", 0.3333, 0.6667, 0.1847], ["C", 0.3333, 0.1667, 0.1847], ["C", 0.5, 0.5, 0.1847], ["C", 0.6667, 0.8333, 0.1847], ["C", 0.5, 1.0, 0.1847], ["C", 0.6667, 0.3333, 0.1847], ["C", 0.8333, 0.6667, 0.1847], ["C", 0.8333, 0.1667, 0.1847], ["Si", 1.0, 0.5, 0.2275], ["Si", 0.1667, 0.8333, 0.2275], ["Si", 0.0, 0.0, 0.2275], ["Si", 0.1667, 0.3333, 0.2275], ["Si", 0.3333, 0.6667, 0.2275], ["Si", 0.3333, 0.1667, 0.2275], ["Si", 0.5, 0.5, 0.2275], ["Si", 0.6667, 0.8333, 0.2275], ["Si", 0.5, 1.0, 0.2275], ["Si", 0.6667, 0.3333, 0.2275], ["Si", 0.8333, 0.6667, 0.2275], ["Si", 0.8333, 0.1667, 0.2275], ["C", 0.1667, 0.6667, 0.2417], ["C", 0.3333, 0.0, 0.2417], ["C", 0.1667, 0.1667, 0.2417], ["C", 0.3333, 0.5, 0.2417], ["C", 0.5, 0.8333, 0.2417], ["C", 0.5, 0.3333, 0.2417], ["C", 0.6667, 0.6667, 0.2417], ["C", 0.8333, 0.0, 0.2417], ["C", 0.6667, 0.1667, 0.2417], ["C", 0.8333, 0.5, 0.2417], ["C", 0.0, 0.8333, 0.2417], ["C", 0.0, 0.3333, 0.2417], ["H", 0.1667, 0.6667, 0.2659], ["H", 0.3333, 0.0, 0.2659], ["H", 0.1667, 0.1667, 0.2659], ["H", 0.3333, 0.5, 0.2659], ["H", 0.5, 0.8333, 0.2659], ["H", 0.5, 0.3333, 0.2659], ["H", 0.6667, 0.6667, 0.2659], ["H", 0.8333, 0.0, 0.2659], ["H", 0.6667, 0.1667, 0.2659], ["H", 0.8333, 0.5, 0.2659], ["H", 0.0, 0.8333, 0.2659], ["H", 0.0, 0.3333, 0.2659], ["Al", 0.8862, 0.1453, 0.6919], ["O", 0.5212, 0.1613, 0.7133], ["Al", 0.1258, 0.6039, 0.8366], ["O", 0.5219, 0.5464, 0.8704], ["O", 0.8641, 0.3915, 0.7567], ["O", 0.4237, 0.3436, 0.6996], ["Al", 0.4891, 0.2381, 0.6808], ["Al", 0.9677, 0.0903, 0.8158], ["O", 0.7851, 0.7402, 0.7346], ["O", 0.5007, 0.0016, 0.9643], ["O", 0.8289, 0.2021, 0.9621], ["O", 0.3302, 0.1384, 0.6568], ["O", 0.6763, 0.4124, 0.8626], ["O", 0.9996, 0.9795, 0.9616], ["O", 0.2632, 0.7971, 0.8282], ["Al", 0.0857, 0.7604, 0.8875], ["O", 0.9885, 0.2122, 0.8461], ["O", 0.6723, 0.7107, 0.9107], ["Al", 0.0335, 0.6903, 0.6761], ["O", 0.1088, 0.5902, 0.7963], ["O", 0.8726, 0.0062, 0.913], ["Al", 0.4192, 0.0247, 0.7405], ["O", 0.9503, 0.9537, 0.7588], ["O", 0.3356, 0.6756, 0.6566], ["O", 0.3465, 0.0157, 0.9154], ["O", 0.3907, 0.2595, 0.872], ["O", 0.7983, 0.2, 0.7195], ["Al", 0.1896, 0.5086, 0.6762], ["B", 0.6529, 0.6788, 0.8788], ["Al", 0.5135, 0.0313, 0.9264], ["O", 0.7806, 0.6887, 0.8595], ["Al", 0.489, 0.7157, 0.7513], ["O", 0.7921, 0.0826, 0.8059], ["O", 0.6391, 0.3224, 0.6575], ["B", 0.5531, 0.4077, 0.9511], ["Al", 0.6394, 0.5571, 0.7347], ["O", 0.8415, 0.4696, 0.9194], ["O", 0.0231, 0.002, 0.6545], ["Al", 0.0009, 0.9499, 0.7205], ["O", 0.5021, 0.4868, 0.965], ["O", 0.3041, 0.0358, 0.8182], ["O", 0.3279, 0.4923, 0.6991], ["Al", 0.0881, 0.3437, 0.874], ["Al", 0.6688, 0.3692, 0.9014], ["O", 0.4694, 0.8097, 0.7863], ["O", 0.4961, 0.9836, 0.6568], ["O", 0.1801, 0.5103, 0.8579], ["O", 0.1374, 0.1661, 0.7987], ["O", 0.6396, 0.8244, 0.6586], ["O", 0.8711, 0.6665, 0.6577], ["O", 0.0347, 0.5244, 0.9613], ["O", 0.2664, 0.3079, 0.7551], ["O", 0.2065, 0.3173, 0.8969], ["Al", 0.8415, 0.3028, 0.9302], ["O", 0.1615, 0.3557, 0.6548], ["O", 0.3242, 0.1553, 0.9652], ["O", 0.165, 0.1041, 0.7077], ["O", 0.6722, 0.8154, 0.9614], ["Al", 0.6809, 0.2569, 0.7392], ["O", 0.9747, 0.7825, 0.9138], ["O", 0.6341, 0.355, 0.9642], ["Al", 0.6417, 0.9748, 0.7826], ["O", 0.0315, 0.5257, 0.6568], ["Al", 0.0616, 0.1848, 0.9246], ["Al", 0.8196, 0.2056, 0.837], ["B", 0.1488, 0.252, 0.7752], ["O", 0.7107, 0.1015, 0.8656], ["O", 0.6178, 0.3927, 0.7486], ["Al", 0.696, 0.7903, 0.6952], ["O", 0.1518, 0.0789, 0.9143], ["B", 0.2572, 0.7266, 0.7218], ["O", 0.3514, 0.6882, 0.9628], ["O", 0.4826, 0.3858, 0.8096], ["O", 0.0583, 0.291, 0.7096], ["O", 0.1537, 0.8344, 0.9633], ["O", 0.5437, 0.7979, 0.7123], ["O", 0.5605, 0.8998, 0.9128], ["O", 0.655, 0.2061, 0.9152], ["O", 0.052, 0.8367, 0.7017], ["O", 0.291, 0.6742, 0.7475], ["O", 0.8683, 0.3829, 0.826], ["Al", 0.4496, 0.3563, 0.7715], ["O", 0.8546, 0.9672, 0.7024], ["Al", 0.9124, 0.4854, 0.7911], ["B", 0.8048, 0.8228, 0.8486], ["O", 0.2822, 0.9098, 0.7714], ["Al", 0.53, 0.7375, 0.9331], ["Al", 0.2819, 0.0936, 0.8882], ["O", 0.8391, 0.5883, 0.8035], ["Al", 0.4777, 0.8351, 0.6769], ["O", 0.1711, 0.8417, 0.6542], ["Al", 0.5084, 0.3914, 0.8469], ["Al", 0.1597, 0.9924, 0.6743], ["Al", 0.2791, 0.7492, 0.7855], ["Al", 0.2164, 0.5855, 0.9353], ["O", 0.5899, 0.0846, 0.7619], ["O", 0.3821, 0.151, 0.7684], ["O", 0.6021, 0.5931, 0.6978], ["O", 0.5058, 0.5592, 0.7576], ["Al", 0.2396, 0.2995, 0.7131], ["O", 0.9764, 0.2976, 0.9081], ["O", 0.1471, 0.6316, 0.7032], ["B", 0.2571, 0.9171, 0.8364], ["O", 0.0044, 0.6391, 0.8575], ["O", 0.3714, 0.5784, 0.9176], ["B", 0.4563, 0.4845, 0.6861], ["B", 0.3175, 0.0371, 0.7874], ["Al", 0.9598, 0.3103, 0.7405], ["Al", 0.7216, 0.979, 0.8892], ["O", 0.9092, 0.918, 0.8315], ["O", 0.1412, 0.3049, 0.9592], ["Al", 0.9745, 0.6416, 0.9392], ["O", 0.8468, 0.6767, 0.962], ["O", 0.2047, 0.9253, 0.865], ["Al", 0.8264, 0.5506, 0.8416], ["O", 0.6921, 0.8582, 0.764], ["O", 0.5308, 0.396, 0.92], ["O", 0.8389, 0.1655, 0.6566], ["O", 0.139, 0.6705, 0.914], ["O", 0.6881, 0.8265, 0.8633], ["Al", 0.2044, 0.0029, 0.9442], ["B", 0.8107, 0.8513, 0.7551], ["Al", 0.3931, 0.4364, 0.8998], ["O", 0.3435, 0.8702, 0.7141], ["O", 0.4667, 0.4845, 0.6546], ["O", 0.0413, 0.2848, 0.7713], ["Al", 0.8528, 0.8422, 0.9341]]}, "definitions": "The barrier for holes is the channel's valence edge less the insulator's, and that for electrons is the insulator's conduction edge less the channel's. By our own rule, the glass's valence edge passes over one filled level for every 20 anions, which in oxides usually puts it 0.2 to 0.7 eV under the highest, and with nitrogen can put it further. Its conduction edge passes over up to as many empty levels that are spread over fewer than ten atoms.", "run_times": ["r²SCAN and HSE06 on the channel's crystal (8 atoms): 8 s on 16 vCPUs (Intel Xeon).", "melt, quench and vibrations of the glass with PET-MAD, 6 runs (125 atoms): 2,218 to 2,417 s each on 4 vCPUs (AMD EPYC).", "r²SCAN relaxation of the glass in the DFT code, 6 runs (125 atoms): 104 to 280 s each on 16 vCPUs (AMD EPYC).", "levels of the glass in the DFT code, once with HSE06 and twice with dielectric-dependent PBE0, 6 runs (125 atoms): 142 to 406 s each on 16 vCPUs (AMD EPYC, Intel Xeon).", "melt and quench of the insulator on the channel with PET-MAD, 10 runs (295 atoms): 812 to 2,198 s each on 16 vCPUs (AMD EPYC, Intel Xeon).", "r²SCAN relaxation of the stack in the DFT code, 10 runs (391 atoms): 185 to 352 s each on 16 vCPUs (AMD EPYC, Intel Xeon)."]}